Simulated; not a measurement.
{"formula": "Ga4SnTe7", "space_group": "Pc", "property": "relaxed structure and formation energy", "method": {"name": "r²SCAN+rVV10", "program": "dft"}, "notes": ["A learned potential took the relaxation's first steps, and DFT finished it. No distortion of lower symmetry was looked for, except any that an order of spins or orbitals brings, so the crystal may be unstable against one.", "The values with spin–orbit coupling rest on a further run, with no atom moved. All the others leave it out.", "The hull is built from a list of measured and predicted phases of these elements, in the same method. Most of those were relaxed by a learned potential and then loosely by DFT, which in a few left the potential's cell as it was.", "A label such as Ga1 counts that element's sites, in the structure's order.", "The formation energy is relative to α-Ga, grey Sn and trigonal Te.", "Our list of phases has no other structure of this formula, so none was compared.", "The gap in r²SCAN+rVV10 is typically 20 to 30% too narrow, by our tests.", "With spin–orbit coupling a gap in r²SCAN+rVV10 is usually too narrow, so it needn't be nearer the real one than the gap without."], "caution": "Some of these results are doubtful; see the notes after them.", "structure": {"cell": {"a": 8.204, "b": 7.231, "c": 14.153, "beta": 107.3}, "sites": [["Ga", "2a", 0, 0.0647, 0], ["Ga", "2a", 0.2492, 0.422, 0.5067], ["Ga", "2a", 0.3742, 0.2462, 0.2438], ["Ga", "2a", 0.5014, 0.0746, 0.0039], ["Sn", "2a", 0.8479, 0.3557, 0.1941], ["Te", "2a", 0.0914, 0.0521, 0.1946], ["Te", "2a", 0.2083, 0.2473, 0.921], ["Te", "2a", 0.378, 0.4116, 0.696], ["Te", "2a", 0.4908, 0.2687, 0.4407], ["Te", "2a", 0.6126, 0.0474, 0.1987], ["Te", "2a", 0.7274, 0.2736, 0.9544], ["Te", "2a", 0.9504, 0.2727, 0.4311]], "relaxed_in": "r²SCAN+rVV10", "before_relaxation": {"source": "a guess, made by putting other elements into another crystal's structure, and relaxing or resizing it with learned potentials", "space_group": "Pc", "cell": {"a": 8.272, "b": 7.333, "c": 14.28, "beta": 106.83}, "sites": [["Ga", "2a", 0, 0.0637, 0], ["Ga", "2a", 0.2484, 0.4242, 0.5038], ["Ga", "2a", 0.3688, 0.246, 0.2395], ["Ga", "2a", 0.5002, 0.0725, 0.0014], ["Sn", "2a", 0.8462, 0.3359, 0.1986], ["Te", "2a", 0.0921, 0.0469, 0.1931], ["Te", "2a", 0.209, 0.2443, 0.9216], ["Te", "2a", 0.3705, 0.4167, 0.6919], ["Te", "2a", 0.4862, 0.2674, 0.4359], ["Te", "2a", 0.6018, 0.0406, 0.1945], ["Te", "2a", 0.7279, 0.2676, 0.9538], ["Te", "2a", 0.9509, 0.2724, 0.4329]]}}, "values": {"formation_energy_eV_per_atom": -0.356, "energy_above_hull_meV_per_atom": 14, "cohesive_energy_eV_per_atom": 3.12, "band_gap_eV": 1.3, "gap_is_direct": false, "least_direct_gap_eV": 1.4, "density_g_per_cm3": 5.35, "volume_Å3_per_atom": 33.4, "magnetic_order": "none", "formation_energy_with_spin_orbit_eV_per_atom": -0.348, "band_gap_with_spin_orbit_eV": 1.14, "least_direct_gap_with_spin_orbit_eV": 1.22, "dimensions_of_bonding": 3, "is_polar": true, "nearest_neighbours_Å": {"Ga–Te": 2.57, "Sn–Te": 2.96}, "neighbours": {"Ga1, Ga2, Ga3 and Ga4": "4 Te at 2.57 to 2.67 Å [GaTe₄ tetrahedron, angles 101 to 122°]", "Sn": "4 Te at 2.96 to 3.29 Å [SnTe₄, all to one side, with angles of 79 to 159°]", "Te1, Te5, Te6 and Te7": "2 Ga at 2.60 to 2.65 Å (99 to 104° apart) and 1 Sn at 2.96 to 3.29 Å", "Te2 and Te4": "3 Ga at 2.63 to 2.67 Å", "Te3": "2 Ga at 2.57 Å (102° apart)"}, "shortest_distances_of_other_pairs_Å": {"Ga–Sn": 3.86}, "lowest_mixture_of_other_formulas": [{"formula": "Ga6SnTe10", "space_group": "C2", "share_of_atoms": 0.944, "formation_energy_eV_per_atom": -0.376, "structure_is_from": "the Materials Project"}, {"formula": "SnTe", "space_group": "Fm-3m", "share_of_atoms": 0.056, "formation_energy_eV_per_atom": -0.283, "structure_is_from": "the Materials Project"}], "energy_above_that_mixture_meV_per_atom": 14}, "notes_on_the_results": {"notes": ["Through its 4 Te, each Ga shares an edge with 0 to 1 Sn, and corners with 5 to 6 Ga (Ga–Te–Ga 99 to 109°) and 0 to 2 Sn. Through its 4 Te, Sn shares edges with 2 Ga, and corners with 4 Ga.", "No moments survive from a start with parallel spins.", "The band gap is indirect, from Γ to a point near k = (0.01, 0.5, −0.46). The least direct gap lies at Γ. Here k is in the reciprocal axes of the conventional cell.", "Its band edges weren't searched for again with spin–orbit coupling, so its gap with that may be too wide."], "on_the_method": {"known_error": "On compounds with a large volume per atom in our tests, it missed measured formation enthalpies by 0.06 eV per atom and volumes by 1.7% on average. Its competing phases and elements may have used any of our builds. Put on one zero, their energies agreed within 0.13 meV per atom in nine of ten, but about one magnetic run in fifty ended in another state."}}, "run_times": {"relaxation_and_ground_state": ["The learned potential PET-MAD, first guess at the structure, which DFT may not use (24 atoms): 17 s on 4 vCPUs (AMD EPYC).", "r²SCAN+rVV10 single point, 2 runs (24 atoms): 21 s (12 k-points, spin-polarised) and 27 s (48 k-points) on 16 vCPUs (AMD EPYC).", "r²SCAN+rVV10 single point (24 atoms, 12 k-points): 29 s on 4 vCPUs (AMD EPYC).", "r²SCAN+rVV10 relaxation (24 atoms, 12 k-points, 8 steps): 31 s on 16 vCPUs (AMD EPYC).", "r²SCAN+rVV10 single point with band energies, 4 runs (24 atoms, 12 k-points): from 21 s (bands at 11 k-points) to 57 s (bands at 59 k-points) on 16 vCPUs (AMD EPYC), summing to 2.5 min.", "r²SCAN+rVV10+SOC single point with band energies (24 atoms, 12 k-points, bands at 10 k-points): 56 s on 16 vCPUs (AMD EPYC).", "Together these used 79 vCPU-minutes."]}}